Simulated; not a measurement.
{"formula": "Ag4Au3In", "space_group": "Immm", "property": "Mössbauer parameters", "of": {"nucleus": "197Au"}, "method": {"name": "r²SCAN", "program": "dft", "known_error": "Those of linear gold(I) were 11 to 38% too small, and those of square-planar gold(III) up to 1.9 mm/s off, most of all where the measured one is near zero."}, "notes": ["Spin–orbit coupling is left out, which can move the gradients at and beside Au and In. In our tests it moved some heavy elements' by next to nothing, and Bi's in Bi₂Se₃ by over half."], "caution": "Some of these results are doubtful; see the notes after them.", "structure": {"cell": {"a": 4.079, "b": 4.196, "c": 16.691}, "sites": [["Ag", "4i", 0, 0, 0.2487], ["Ag", "4j", 0.5, 0, 0.1283], ["Au", "2a", 0, 0, 0], ["Au", "4j", 0.5, 0, 0.3728], ["In", "2c", 0.5, 0.5, 0]], "relaxed_in": "r²SCAN", "starting_structure": "a calculated one from the Alexandria database"}, "values": {"sites": {"Au1": {"isomer_shift_mm_per_s": null, "quadrupole_splitting_mm_per_s": -1.03, "Vzz_1e21_V_per_m2": -9.1, "asymmetry": 0.65, "Vzz_axis": "along c"}, "Au2": {"isomer_shift_mm_per_s": null, "quadrupole_splitting_mm_per_s": -0.51, "Vzz_1e21_V_per_m2": -4.37, "asymmetry": 0.79, "Vzz_axis": "along b"}}}, "ground_state": {"method": "r²SCAN", "program": "dft", "energy_above_hull_meV_per_atom": 14, "magnetic_order": "none"}, "notes_on_the_results": {"notes": ["The parameters are for atoms at rest. Velocities are for the γ ray of 77.3 keV. The splitting has the sign of eQVzz, for the ground level's tabulated quadrupole moment Q of +547 mb (Stone, IAEA, INDC(NDS)-0833, 2021). A site's number counts its element's sites in the structure's order.", "At Au1 the isomer shift comes out as +1.31 mm/s.", "At Au2 the isomer shift comes out as +1.25 mm/s.", "At Au2, a coarser mesh of k-points changes the quadrupole splitting by 0.03 mm/s.", "By Löwdin's projections in the DFT code, Au1's d orbitals hold 9.73 electrons, and dxy + dx²−y² − (dxz + dyz)/2 − dz² is −0.05, with z along the axis of Vzz; Au2's d orbitals hold 9.76 electrons, and dxy + dx²−y² − (dxz + dyz)/2 − dz² is −0.02, with z along the axis of Vzz. These counts move charge from anions to cations, so they compare only between sites with like neighbours, and to about 0.03 electron. A positive imbalance makes Vzz more positive, but uneven p orbitals, which aren't counted, often outweigh it.", "The isomer shift is against a source in Pt, from the density at the nucleus by a straight line that is fitted to the measured shifts of 12 sites. It misses those by nearly a fifth of their range, so the shift isn't given as a value.", "The remaining notes are on the crystal's structure and ground state.", "The crystal's relaxation moved far from the starting structure."]}, "run_times": {"this_property": ["r²SCAN single point with electric field gradients (8 atoms, 3,087 k-points): 2.1 min on 4 vCPUs (Intel Xeon).", "r²SCAN single point with electric field gradients on a coarser k-mesh as a check (8 atoms, 1,296 k-points): 1.8 min on 4 vCPUs (Intel Xeon).", "r²SCAN single point (8 atoms, 576 k-points): 34 s on 4 vCPUs (AMD EPYC).", "Together these used 18 vCPU-minutes."]}}